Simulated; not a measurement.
{"formula": "Sr2TiO4", "space_group": "I4/mmm", "property": "relaxed structure and ground state", "method": {"name": "r²SCAN+D4", "program": "dft", "in_general": "The crystal is relaxed with density functional theory in a plane-wave PAW code, using r²SCAN+D4, with spin. That is r²SCAN, a meta-GGA functional, with the D4 correction for dispersion forces. DFT starts from a learned potential's guess (PET-MAD or PET-OMat) where that lies near the starting structure, and from the starting structure too where the guess goes far. A few collinear magnetic orders are tried wherever a moment survives, and the relaxation keeps the starting symmetry unless such an order lowers it. All this is at 0 K, for perfectly ordered crystals, without zero-point energy, spin–orbit coupling or a Hubbard U. D4 adds an attraction between pairs of atoms, whose strength goes by their elements, their numbers of neighbours and their estimated charges, and a term for triples. For many elements the pairs' strength can change abruptly with the number of neighbours, which put steps of up to 40 meV per atom in the energies of their measured crystals as we scaled the cells. Such steps turned up with Be, Na, Mg, K, Ca, Cr, Mn, Fe, Co, Ni, Rb, Sr, Tc, Ru, Pd, In, Sn, Cs, Ba, Eu, Re, Os, Tl and Pb, though seldom with some of them. Smaller ones, of up to about 7 meV per atom, also turned up with some of the other elements, most often Mo and W."}, "notes": ["The dispersion term of r²SCAN+D4 can change abruptly with an atom's number of neighbours. As we scaled measured crystals' cells, this put steps of up to 14 meV per atom in the energies of some with Sr. We didn't check this crystal or its elements' references for such a step. One could make its cell and energy wrong."], "structure": {"cell": {"a": 3.88, "c": 12.558}, "sites": [["Sr", "4e", 0, 0, 0.3546], ["Ti", "2a", 0, 0, 0], ["O", "4c", 0, 0.5, 0], ["O", "4e", 0, 0, 0.1581]], "relaxed_in": "r²SCAN+D4", "starting_structure": "a measured one from the Crystallography Open Database", "before_relaxation": {"space_group": "I4/mmm", "cell": {"a": 3.884, "c": 12.6}, "sites": [["Sr", "4e", 0, 0, 0.355], ["Ti", "2a", 0, 0, 0], ["O", "4c", 0, 0.5, 0], ["O", "4e", 0, 0, 0.152]]}}, "values": {"volume_Å3_per_atom": 13.51, "density_g_per_cm3": 5.04, "formation_energy_eV_per_atom": -3.394, "band_gap_eV": 2.44, "least_direct_gap_eV": 2.6, "magnetic_order": "none"}, "measured": ["Measured at an unlisted temperature: a = 3.884 Å and c = 12.600 Å (Miwa et al., Journal of the European Ceramic Society, 2007; COD 1517788). The relaxed volume is 0.5% smaller. In the measured cell, the relaxed fractional coordinates put every atom within 0.08 Å of its measured place."], "notes_on_the_results": {"notes": ["Relaxed Sr₂TiO₄: space group I4/mmm, 7 atoms in the primitive cell, 13.51 Å³ per atom, 5.04 g/cm³", "Neighbours: Sr has 9 O (1 at 2.47, 4 at 2.66 and 4 at 2.75 Å). Ti has 6 O (4 at 1.94 and 2 at 1.98 Å) [TiO₆ octahedron]. O1 has 2 Ti at 1.94 Å (180° apart) and 4 Sr at 2.66 Å. O2 has 1 Ti at 1.98 Å and 5 Sr (1 at 2.47 and 4 at 2.75 Å). The shortest Sr–Ti distance is 3.30 Å, Sr–Sr 3.65 Å and Ti–Ti 3.88 Å.", "Formation energy: −3.394 eV per atom, from fcc Sr (space group Fm-3m, ferromagnetic in r²SCAN+D4, unlike the real metal; the moments lower it by about 8 meV per atom), ω-Ti (space group P6/mmm; r²SCAN+D4 puts this form 18 meV per atom lower than hcp Ti) and O₂ molecules.", "Magnetism: no moments survive from a start with parallel spins.", "Band gap (r²SCAN+D4): 2.44 eV, indirect, from the zone-boundary point k = (0.5, 0.5, 0) to Γ. The least direct gap is 2.60 eV, at Γ. Here k is in the reciprocal axes of the conventional cell."]}, "run_times": {"this_calculation": ["r²SCAN+D4 single point, 2 runs (7 atoms): 3 s (400 k-points) and 7 s (100 k-points, spin-polarised) on 4 vCPUs (Intel Xeon).", "r²SCAN+D4 relaxation (7 atoms, 100 k-points, 6 steps): 10 s on 4 vCPUs (Intel Xeon).", "r²SCAN+D4 single point with band energies, 2 runs (7 atoms, 100 k-points): 3 s (bands at 65 k-points) and 12 s (bands at 7 k-points) on 4 vCPUs.", "Together these used 2.3 vCPU-minutes."]}}